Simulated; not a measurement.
{"formula": "Ca2Y3Pt4", "space_group": "P2_1/c", "property": "relaxed structure and formation energy", "method": {"name": "r²SCAN", "program": "our DFT code", "known_error": "On alloys and other crystals with few anions or none in our tests, it missed measured formation enthalpies by 0.05 eV per atom and volumes by 1.5% on average. Its competing phases and elements may have used any of our builds. Put on one zero, their energies agreed within 0.13 meV per atom in nine of ten, but about one magnetic run in fifty ended in another state."}, "notes": ["A learned potential took the relaxation's first steps, and DFT finished it. No distortion of lower symmetry was looked for, except any that an order of spins or orbitals brings, so the crystal may be unstable against one.", "The values with spin–orbit coupling rest on a further run, with no atom moved. All the others leave it out. In our tests on six compounds, our DFT code and VASP differed by 0.01 eV per atom on average in the coupling's effect on the formation energy.", "The hull is built from a list of measured and predicted phases of these elements, in the same method. Most of those were relaxed by a learned potential and then loosely by DFT, which in a few left the potential's cell as it was.", "In our tests the cohesive energies of 22 transition metals missed by 0.4 eV per atom on average, and a compound carries its elements' errors in proportion.", "The states at the Fermi level are averaged over about 0.1 eV.", "A label such as Y1 counts that element's sites, in the structure's order.", "The formation energy is relative to fcc Ca, hcp Y (ferromagnetic in r²SCAN, unlike the real metal; the moments lower that metal by about 40 meV per Y atom) and fcc Pt.", "Our list of phases has no other structure of this formula, so none was compared."], "values": {"formation_energy_eV_per_atom": -1.151, "energy_above_hull_meV_per_atom": 23, "cohesive_energy_eV_per_atom": 5.51, "band_gap_eV": 0.0, "states_at_fermi_level_per_eV_per_atom": 0.53, "unenhanced_sommerfeld_coefficient_mJ_per_K2_per_mol_of_atoms": 1.24, "density_g_per_cm3": 8.82, "volume_Å3_per_atom": 23.58, "magnetic_order": "none", "formation_energy_with_spin_orbit_eV_per_atom": -1.113, "band_gap_with_spin_orbit_eV": 0.0, "states_at_fermi_level_with_spin_orbit_per_eV_per_atom": 0.54, "dimensions_of_bonding": 3, "is_polar": false, "nearest_neighbours_Å": {"Pt–Pt": 2.81, "Y–Pt": 2.82, "Ca–Pt": 3.04}, "neighbours": {"Ca": "7 Pt at 3.04 to 3.53 Å, 4 Y at 3.55 to 3.72 Å and 3 Ca (1 at 3.93 and 2 at 3.96 Å)", "Y1": "6 Pt (2 at 2.97, 2 at 2.99 and 2 at 3.00 Å), 4 Y (2 at 3.40 and 2 at 3.45 Å) and 4 Ca (2 at 3.55 and 2 at 3.60 Å)", "Y2": "6 Pt at 2.82 to 2.99 Å, 2 Y at 3.40 and 3.45 Å and 2 Ca at 3.65 and 3.72 Å", "Pt1": "1 Pt at 2.81 Å, 5 Y at 2.90 to 3.00 Å and 3 Ca (1 at 3.04, 1 at 3.24 and 1 at 3.27 Å)", "Pt2": "4 Y at 2.82 to 2.97 Å, 1 Pt at 2.88 Å and 4 Ca at 3.08 to 3.53 Å"}, "lowest_mixture_of_other_formulas": [{"formula": "YPt", "space_group": "Pnma", "share_of_atoms": 0.667, "formation_energy_eV_per_atom": -1.351, "structure_is_from": "the Materials Project"}, {"formula": "Ca7Pt3", "space_group": "Pnma", "share_of_atoms": 0.222, "formation_energy_eV_per_atom": -0.769, "structure_is_by_analogy": true}, {"formula": "Ca3Pt2", "space_group": "R-3", "share_of_atoms": 0.111, "formation_energy_eV_per_atom": -0.911, "structure_is_from": "the Materials Project"}], "energy_above_that_mixture_meV_per_atom": 23}, "structure": {"cell": {"a": 7.738, "b": 7.677, "c": 7.597, "beta": 109.85}, "sites": [["Ca", "4e", 0.3042, 0.1764, 0.4236], ["Y", "2a", 0, 0, 0], ["Y", "4e", 0.2597, 0.6672, 0.25], ["Pt", "4e", 0.0031, 0.6306, 0.8713], ["Pt", "4e", 0.4065, 0.537, 0.6305]], "relaxed_in": "r²SCAN", "before_relaxation": {"source": "a calculated one from the Alexandria database", "space_group": "P2_1/c", "cell": {"a": 7.77, "b": 7.729, "c": 7.632, "beta": 109.94}, "sites": [["Ca", "4e", 0.305, 0.176, 0.4265], ["Y", "2a", 0, 0, 0], ["Y", "4e", 0.259, 0.6667, 0.2509], ["Pt", "4e", 0.0019, 0.6319, 0.8703], ["Pt", "4e", 0.4068, 0.5375, 0.6328]]}}, "notes_on_the_results": {"notes": ["The relaxed crystal is itself among the listed phases, one from Alexandria.", "No lower state came from starting with parallel or opposed spins."]}, "run_times": {"relaxation_and_ground_state": ["The learned potential PET-MAD, first guess at the structure, which DFT may not use (18 atoms): 14 s on 4 vCPUs (AMD EPYC).", "Our DFT code, r²SCAN single point (18 atoms, 3×3×3 k-mesh, spin-polarised): 42 s on 4 vCPUs (Intel Xeon).", "Our DFT code, r²SCAN single point, 12 runs: from 13 s (18 atoms, 72 k-points, light settings) to 57 s (36 atoms, 40 k-points, spin-polarised, light settings) on 16 vCPUs (Intel Xeon), summing to 5.6 min.", "Our DFT code, r²SCAN relaxation (18 atoms, 90 k-points, 5 steps): 38 s on 16 vCPUs (Intel Xeon).", "Our DFT code, r²SCAN single point with band energies (18 atoms, 120 k-points, bands at 184 k-points): 36 s on 16 vCPUs (Intel Xeon).", "Our DFT code, r²SCAN single point with density of states (18 atoms, 48 k-points, 384-point k-mesh for the density of states): 32 s on 16 vCPUs (Intel Xeon).", "Our DFT code, r²SCAN+SOC single point with density of states (18 atoms, 48 k-points, 384-point k-mesh for the density of states): 2.1 min on 16 vCPUs (Intel Xeon).", "Together these used 2.6 vCPU-hours."]}}